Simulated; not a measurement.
{"formula": "Na2HgO2", "space_group": "I4/mmm", "property": "Seebeck coefficient against doping and temperature", "of": {"carriers": "holes"}, "method": {"name": "Boltzmann equation at a constant relaxation time, on HSE06's bands with spin–orbit coupling, as our own script fitted them to its levels and r²SCAN's", "program": "The DFT code and BoltzTraP2 26.3.1", "known_error": "In our only tests with gaps over 1 eV in r²SCAN, on three oxides and TiCoSb, whose gaps reach 2.2 eV, it fell short of all 14 measured coefficients, typically by a third."}, "notes": ["BoltzTraP2 interpolated the bands from 325 k-points that symmetry leaves distinct, and misses further points near the edges by about 1 meV.", "Each mass is that of one parabolic band with as many holes and the same conductivity or Seebeck coefficient.", "The values without an axis are for grains of all orientations side by side.", "While one sign of carrier conducts, the coefficient depends on how the relaxation time changes with energy, and not on its length. The second set of values has scattering in proportion to the density of states, which in doped crystals missed measurements by more, nearly always falling short, and sometimes had the wrong sign.", "Doping only moves the Fermi level in the static crystal's bands, which is crude at 10²¹ per cm³. Phonon drag and polarons are left out, and whether the crystal can be so doped or so heated isn't calculated.", "The remaining notes are on the crystal's structure and ground state.", "The gap in r²SCAN is typically 20 to 30% too narrow, by our tests."], "caution": "Some of these results are doubtful; see the notes after them.", "values": {"net_doping_per_cm3": [1e+18, 1e+19, 1e+20, 1e+21], "seebeck_coefficient_microvolt_per_K": {"300 K": [720, 523, 333, 173], "600 K": [831, 633, 436, 243], "900 K": [868, 669, 471, 274]}, "seebeck_coefficient_with_scattering_by_density_of_states_microvolt_per_K": {"300 K": [577, 381, 197, 83], "600 K": [746, 548, 354, 189], "900 K": [832, 634, 437, 252]}, "seebeck_coefficient_by_axis_microvolt_per_K": {"a": {"300 K": [732, 535, 346, 188], "600 K": [847, 649, 451, 258], "900 K": [880, 681, 483, 285]}, "c": {"300 K": [696, 498, 306, 136], "600 K": [780, 581, 384, 189], "900 K": [812, 614, 416, 217]}}, "conductivity_over_relaxation_time_1e18_per_ohm_m_s": {"300 K": [0.0092, 0.091, 0.9, 8.4], "600 K": [0.0078, 0.078, 0.78, 7.5], "900 K": [0.007, 0.07, 0.7, 6.9]}, "conductivity_over_relaxation_time_by_axis_1e18_per_ohm_m_s": {"a": {"300 K": [0.0093, 0.093, 0.92, 9.0], "600 K": [0.009, 0.09, 0.9, 8.9], "900 K": [0.0086, 0.086, 0.86, 8.6]}, "c": {"300 K": [0.0088, 0.088, 0.86, 7.2], "600 K": [0.0054, 0.054, 0.54, 4.8], "900 K": [0.0038, 0.038, 0.38, 3.4]}}, "fermi_level_below_the_valence_band_top_eV": {"300 K": [-0.13, -0.07, -0.01, 0.07], "600 K": [-0.35, -0.23, -0.11, 0.02], "900 K": [-0.59, -0.41, -0.23, -0.04]}, "conductivity_mass_in_electron_masses": {"300 K": [3.1, 3.1, 3.1, 3.3], "600 K": [3.6, 3.6, 3.6, 3.7], "900 K": [4.0, 4.0, 4.0, 4.1]}, "seebeck_mass_in_electron_masses": {"300 K": [5.8, 5.8, 6.1, 7.6], "600 K": [6.8, 6.8, 6.9, 6.9], "900 K": [6.0, 6.0, 6.0, 5.9]}, "highest_power_factor_over_relaxation_time_1e10_W_per_m_K2_s": {"300 K": 25, "600 K": 44, "900 K": 51}, "doping_at_that_power_factor_per_cm3": {"300 K": 1e+21, "600 K": 1e+21, "900 K": 1e+21}, "seebeck_coefficient_at_that_power_factor_microvolt_per_K": {"300 K": 173, "600 K": 243, "900 K": 274}, "gap_of_these_bands_eV": 2.88}, "structure": {"cell": {"a": 3.388, "c": 13.296}, "sites": [["Na", "4e", 0, 0, 0.3229], ["Hg", "2a", 0, 0, 0], ["O", "4e", 0, 0, 0.1487]], "relaxed_in": "r²SCAN", "starting_structure": "a measured one from the Crystallography Open Database"}, "ground_state": {"method": "r²SCAN", "program": "dft", "energy_above_hull_meV_per_atom": 0, "magnetic_order": "none"}, "notes_on_the_results": {"notes": ["The bands are r²SCAN's, corrected by a fit to HSE06's own levels at 60 k-points. Near the edges the fit misses a point that is left out of it by about 1 meV, on average.", "The bands have a gap of 2.88 eV, against a gap of 2.01 eV in r²SCAN with spin–orbit coupling.", "Within 0.3 eV of their top, the valence bands have maxima at the zone-boundary point k = (0, 0, 1) (one valley) and at the zone-boundary point k = (0, 0, 1) (one valley, 0.08 eV lower). Here k is in the reciprocal axes of the conventional cell. Valleys with a barrier of under 15 meV between them count as one.", "The highest power factor is sought among the dopings of 10¹⁷ to 10²¹ per cm³ that give the coefficient the carriers' own sign, and leave the Fermi level within 0.5 eV of the gap. At 300, 600 and 900 K it is still rising at one of those limits.", "The remaining notes are on the crystal's structure and ground state.", "Learned potentials relaxed some other structures of this formula and put them higher, and DFT didn't calculate them, so one may still be lower."]}, "run_times": {"this_property": ["r²SCAN+SOC single point with band energies, 4 runs (5 atoms, 147 k-points): from 6 s (bands at 8 k-points) to 15 s (bands at 30 k-points) on 4 vCPUs, summing to 43 s.", "r²SCAN+SOC single point with band energies, 2 runs (5 atoms, 147 k-points): 7 s (bands at 123 k-points) and 10 s (bands at 147 k-points) on 16 vCPUs (AMD EPYC).", "Gaussian-process model of a hybrid's correction to the bands, 3 runs: 2 s each on 4 vCPUs (AMD EPYC), summing to 6 s.", "HSE06+SOC single point with band energies, 2 runs (5 atoms, 64 k-points, light settings): 19 s (bands at 20 k-points) and 22 s (bands at 28 k-points) on 16 vCPUs (AMD EPYC).", "BoltzTraP2, band interpolation and Boltzmann transport (5 atoms, 5 bands, 325 irreducible k-points): 7 s on 4 vCPUs (AMD EPYC).", "BoltzTraP2, band interpolation and search for valleys (5 atoms, 5 bands, 325 irreducible k-points): 4 s on 4 vCPUs (AMD EPYC).", "Together these used 19 vCPU-minutes."]}}